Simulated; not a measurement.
{"formula": "MgAlBO4", "space_group": "Pnma", "property": "surface energy and band edges", "of": {"face": "(1 2 1)", "termination": "half a plane of O, with 3 O at 0.43 Å beneath it as cut"}, "method": {"name": "r²SCAN on a slab, with HSE06 for the band edges that are marked so", "program": "dft", "known_error": "In our tests on ten faces, ionisation energies were on average 0.4 eV off in HSE06 and 0.8 in r²SCAN, and up to 1.1 and 1.7 too low (MgO), and seven faces' affinities 0.3 and 0.4 eV off on average, and up to 0.9 and 1.2; the surface energy is untested."}, "notes": ["The band edges are the crystal's own, and leave out the face's states in the gap.", "The cut leaves half of one plane on each side, and a face that ends in a whole plane can have very different values.", "The cut breaks 9.5 Al–O (1.85 to 1.98 Å), 9.5 Mg–O (2.04 to 2.20 Å) and 1.9 B–O (1.48 Å) bonds per nm², for the two new faces together.", "The slab is bare and stoichiometric. A learned potential (PET-OMat) chose its cut and starting positions, from which r²SCAN relaxed it, with its middle held. A reconstruction may have been missed.", "The remaining notes are on the crystal's structure and ground state.", "The gap in r²SCAN is typically 20 to 30% too narrow, by our tests."], "caution": "Some of these results are doubtful; see the notes after them.", "values": {"surface_energy_J_per_m2": 1.64, "ionisation_energy_eV": 8.22, "electron_affinity_eV": 1.06, "ionisation_energy_hse06_eV": 9.06, "electron_affinity_hse06_eV": 0.8, "gap_at_face_eV": 4.43, "filled_surface_states_above_valence_top_eV": 1.6, "empty_surface_states_below_conduction_bottom_eV": 1.13, "tensile_surface_stress_averaged_over_directions_N_per_m": 0.0, "outer_atoms_move_out_from_slab_middle_A": {"O": 0.13}}, "structure": {"cell": {"a": 9.867, "b": 5.673, "c": 4.325}, "sites": [["Mg", "4c", 0.2243, 0.25, 0.4858], ["Al", "4a", 0, 0, 0], ["B", "4c", 0.4128, 0.25, 0.9086], ["O", "4c", 0.056, 0.25, 0.756], ["O", "4c", 0.4193, 0.25, 0.2404], ["O", "8d", 0.1489, 0.5387, 0.2649]], "relaxed_in": "r²SCAN", "starting_structure": "a measured one from the Crystallography Open Database", "slab": {"atoms": 224, "thickness_A": 18.5, "surface_cell": {"a": 10.34, "b": 10.77, "gamma": 70.4}}}, "ground_state": {"method": "r²SCAN", "program": "dft", "energy_above_hull_meV_per_atom": 0, "magnetic_order": "none"}, "notes_on_the_results": {"notes": ["Relaxing moves O atoms by up to 1.7 Å, so the values are of a face that has rearranged, and may no longer end as it was cut.", "The face's states suggest that broken B–O bonds are left dangling, and a face that rebonds can have a far lower energy and other band edges.", "The gap is wider than any in our tests, so the band edges may be off by more than in those.", "Another cut of this face gives 1.64 J/m²."]}, "run_times": {"this_property": ["The learned potential PET-OMat, first guess at the structure, which DFT may not use (28 atoms): 13 s on 4 vCPUs (AMD EPYC).", "The learned potential PET-OMat, screening and relaxations of candidate slabs, 5 runs: from 10 s (at most 128 atoms) to 9.0 min (at most 128 atoms, 12 faces) on 16 vCPUs, summing to 19 min.", "r²SCAN relaxation in a fixed cell (56 atoms, 12 k-points, cell with vacuum, 6 steps): 60 s on 4 vCPUs (Intel Xeon 6975P-C).", "r²SCAN relaxation in a fixed cell, 7 runs (cell with vacuum): from 25 s (84 atoms, 12 k-points, 4 steps) to 4.2 min (224 atoms, 4 k-points, 8 steps) on 16 vCPUs (Intel Xeon), summing to 12 min.", "r²SCAN single point, 5 runs: from 11 s (28 atoms, 60 k-points) to 41 s (56 atoms, 20 k-points, cell with vacuum) on 4 vCPUs, summing to 1.9 min.", "r²SCAN single point, 10 runs (cell with vacuum): from 36 s (84 atoms, 10 k-points) to 1.7 min (140 atoms, 10 k-points) on 16 vCPUs (Intel Xeon), summing to 9.6 min.", "r²SCAN single point with band energies, 4 runs (cell with vacuum): from 95 s (84 atoms, 20 k-points, bands at 33 k-points) to 3.4 min (224 atoms, 4 k-points, bands at 14 k-points) on 16 vCPUs, summing to 9.9 min.", "r²SCAN single point with band energies, 2 runs (28 atoms, bands at 1 k-point): 11 s (30 k-points) and 13 s (32 k-points) on 4 vCPUs (Intel Xeon).", "HSE06 single point with band energies (28 atoms, 30 k-points, bands at 3 k-points): 28 s on 16 vCPUs (Intel Xeon).", "HSE06 single point, 4 runs (cell with vacuum): from 64 s (84 atoms, 6 k-points) to 7.7 min (140 atoms, 4 k-points) on 16 vCPUs, summing to 15 min.", "Together these used 18 vCPU-hours.", "These runs were for 4 cuts of its faces together."]}}